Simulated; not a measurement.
{"formula": "C26H32N2O13", "space_group": "C2", "property": "refractive index and optical absorption", "method": {"name": "r²SCAN+rVV10 by independent particles, moved to HSE06's gap, without excitons, local fields, phonons or spin–orbit coupling", "program": "dft", "known_error": "In our tests on three crystals of molecules or rare-gas atoms the refractive index was 6 to 9% too high, partly because their relaxed cells are denser than the measured ones."}, "notes": ["The onsets rest on HSE06's gap, which is too narrow in such crystals, and leave out excitons, which lower a real edge and so take back much of that error, or reverse it. In our two tests, that gap lay 0.3 and 0.4 eV above the measured edge of absorption.", "Coordinates of k are in the reciprocal axes of the conventional cell.", "The remaining notes are on the crystal's structure and ground state.", "In a crystal of molecules, the gap in r²SCAN+rVV10 was typically 35 to 45% narrower than by G₀W₀ in our tests."], "structure": {"cell": {"a": 22.792, "b": 5.103, "c": 12.987, "beta": 117.67}, "sites": [["C", "4c", 0.0044, -0.0089, 0.7257], ["C", "4c", 0.0492, 0.8128, 0.275], ["C", "4c", 0.0715, 0.0885, 0.6387], ["C", "4c", 0.1077, 0.8065, 0.3961], ["C", "4c", 0.1118, 0.7904, 0.1679], ["C", "4c", 0.1121, 0.6084, 0.4731], ["C", "4c", 0.1271, 0.7499, 0.9917], ["C", "4c", 0.1328, 0.9281, 0.0873], ["C", "4c", 0.1564, 1, 0.4335], ["C", "4c", 0.1633, 0.6051, 0.5858], ["C", "4c", 0.1737, 0.6082, 0.8743], ["C", "4c", 0.2083, 0.9979, 0.5461], ["C", "4c", 0.2114, 0.802, 0.6235], ["H", "4c", 0.0256, 0.4222, 0.9763], ["H", "4c", 0.0283, 0.6151, 0.252], ["H", "4c", 0.0433, 0.0756, 0.1414], ["H", "4c", 0.0518, 0.2876, 0.6224], ["H", "4c", 0.0751, 0.4542, 0.4439], ["H", "4c", 0.078, 0.0135, 0.5664], ["H", "4c", 0.1022, 0.1009, 0.0475], ["H", "4c", 0.1184, 0.0859, 0.7187], ["H", "4c", 0.1252, 0.6239, 0.7984], ["H", "4c", 0.1542, 0.155, 0.3744], ["H", "4c", 0.1676, 0.4488, 0.6454], ["H", "4c", 0.1837, 0.9945, 0.1391], ["H", "4c", 0.1818, 0.4059, 0.9048], ["H", "4c", 0.2051, 0.4231, 0.2486], ["H", "4c", 0.2128, 0.6751, 0.8551], ["H", "4c", 0.2463, 0.1483, 0.5743], ["O", "2a", 0, 0.3063, 0], ["O", "4c", 0.025, 0.1845, 0.7857], ["O", "4c", 0.0249, 0.9134, 0.6495], ["O", "4c", 0.0816, 0.599, 0.9402], ["O", "4c", 0.1374, 0.5808, 0.2161], ["O", "4c", 0.177, 0.7776, 0.9661], ["O", "4c", 0.241, 0.2941, 0.2649], ["N", "4c", 0.0662, 0.9113, 0.1877]], "relaxed_in": "r²SCAN+rVV10", "starting_structure": "a measured one from the Crystallography Open Database"}, "values": {"refractive_index_at_long_wavelengths": 1.65, "electronic_permittivity": 2.71, "refractive_index_at_589_nm": 1.67, "refractive_index_at_589_nm_by_polarisation": {"at 25° from a": 1.64, "along b": 1.66, "at 52° from c": 1.72}, "birefringence_at_long_wavelengths": 0.069, "birefringence_at_589_nm": 0.084, "abbe_number": 31, "onset_of_direct_absorption_at_1_per_μm_eV": 4.57, "onset_above_band_gap_eV": 0.0, "onset_of_direct_absorption_at_10_per_μm_eV": 4.64, "direct_absorption_at_589_nm_per_μm": 0, "efficiency_of_an_ideal_solar_cell_0.5_μm_thick_by_direct_absorption_percent": 0.0}, "ground_state": {"method": "r²SCAN+rVV10", "program": "dft", "energy_above_hull_meV_per_atom": 192, "magnetic_order": "none"}, "notes_on_the_results": {"notes": ["Every transition is moved up by 0.86 eV, which makes the least direct gap 4.57 eV, as in HSE06. That is also its band gap.", "The transition across r²SCAN+rVV10's least direct gap, at the zone-boundary point k = (0, 0, 0.5), is weak: its Kane energy 2|p|²/m is 0.12 eV, as a mean over polarisations. The first transition at that point whose mean Kane energy is 1 eV or more lies 0.78 eV higher. But absorption is strong just above that gap, so the transition across the least direct gap doesn't describe the edge.", "Some polarisation reaches 1 per μm at 4.57 eV, and at 4.93 eV all of them do, a spread of 0.36 eV. The first polarisation lies at 27° from a and the last along a, 29° apart.", "Up to 12 eV, the mean ε₂, smoothed by 0.1 eV, has peaks of 1.4 at 5.4 eV, 2.6 at 6.2 eV, 1.5 at 6.9 eV and 1.5 at 7.5 eV."]}, "run_times": {"this_property": ["HSE06 single point with band energies (73 atoms, 12 k-points, bands at 3 k-points): 48 s on 32 vCPUs (Intel Xeon).", "r²SCAN+rVV10 single point with independent-particle optics (73 atoms, 36 k-points, 280 bands, k·p interpolation between the k-points): 2.9 min on 16 vCPUs (Intel Xeon).", "r²SCAN+rVV10 single point with independent-particle optics (73 atoms, 36 k-points, 1 k-point for the optics, 107 empty bands): 64 s on 16 vCPUs (Intel Xeon).", "Together these used 90 vCPU-minutes."]}}